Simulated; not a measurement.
{"formula": "Ta4CoP", "space_group": "P4/mcc", "property": "electron–phonon coupling and superconductivity", "method": {"name": "Harmonic phonons and their coupling to the electrons by linear response in PBEsol, with spin–orbit coupling, and then the isotropic Eliashberg equations, with an assumed μ* of 0.13, the conventional value (arXiv:cond-mat/9604124), which we take at the phonons' root mean square energy", "program": "dft", "known_error": "In our tests on 11 heavy superconductors it gave 0.4 to 3.4 times the measured transition temperatures, and typically 0.8 times."}, "notes": ["The mesh of phonons stands for a supercell 12 Å wide. The electrons' smearing of 0.4 eV, with which the phonons were calculated, can hide a weak charge-density wave. For the sums over the Fermi surface, the phonons and their coupling were interpolated onto a much denser mesh.", "With an eighth of the points on the mesh for the Fermi surface, λ comes out within 1%. The full mesh's density of states is within 3% of the converged one. The phonons' own mesh wasn't refined. At q = (0.5, 0, 0) and q = (0.5, 0, 0.5) in the reciprocal axes of the cell that is given, where a distortion would double the primitive cell, the phonons are merely interpolated, so an instability there could be missed.", "A transition temperature of zero means that none was found down to 0.1 K.", "It's in PBEsol since we don't run r²SCAN's linear response with spin–orbit coupling.", "The remaining notes are on the crystal's structure and ground state.", "A real form can lie above another if it is made at high pressure or temperature. DFT can also misrank two forms, as r²SCAN puts rutile above anatase, and hcp Co above bcc.", "r²SCAN puts the magnetic metals Cr, Fe and Co too low in energy beside many of their compounds, so one that has been made can seem unstable, most of all where that element is among its competing phases."], "caution": "Some of these results are doubtful; see the notes after them.", "structure": {"cell": {"a": 6.109, "c": 4.967}, "sites": [["Ta", "8m", 0.1566, 0.3319, 0], ["Co", "2a", 0, 0, 0.25], ["P", "2c", 0.5, 0.5, 0.25]], "relaxed_in": "r²SCAN", "starting_structure": "a calculated one from the Materials Project"}, "values": {"electron_phonon_coupling_lambda": 0.28, "lambda_by_the_element_that_moves": {"Ta": 0.22, "Co": 0.05, "P": 0.02}, "three_lowest_branches_share_of_lambda_percent": 9, "most_strongly_coupled_share_of_the_zone_that_gives_half_of_lambda_percent": 22, "superconducting_temperature_K": 0.0, "superconducting_temperature_at_other_mu_star_K": {"0.10": 0, "0.16": 0}, "superconducting_temperature_anisotropic_K": 0.0, "sommerfeld_coefficient_with_phonon_enhancement_mJ_per_K2_per_mol_of_formula_units": 6.7, "states_of_both_spins_at_fermi_level_per_eV_per_atom": 0.37, "plasma_energy_eV": 1.5, "root_mean_square_fermi_speed_1e6_m_per_s": 0.19, "coupling_weighted_logarithmic_mean_phonon_energy_meV": 17, "coupling_weighted_root_mean_square_phonon_energy_meV": 20, "lambda_times_mean_square_phonon_energy_meV2": 120, "phonon_energy_below_which_half_of_lambda_lies_meV": 15, "highest_phonon_energy_meV": 47}, "ground_state": {"method": "r²SCAN", "program": "dft", "energy_above_hull_meV_per_atom": 109, "magnetic_order": "none"}, "notes_on_the_results": {"notes": ["The values aren't for the structure given, but for the one to which it relaxes again in PBEsol without spin–orbit coupling, where its volume is 1.5% smaller.", "The density of states is averaged over much less than 0.1 eV, and a mean over that range differs from it.", "The remaining notes are on the crystal's structure and ground state.", "The crystal lies 109 meV per atom above another structure of this formula, one built by analogy with a form of Ta₄CoNi, in space group I422."]}, "run_times": {"this_property": ["PBEsol single point, 2 runs (12 atoms): 12 s (48 k-points) and 22 s (448 k-points) on 4 vCPUs (Intel Xeon).", "PBEsol relaxation (12 atoms, 200 k-points, 6 steps): 43 s on 4 vCPUs (Intel Xeon).", "PBEsol+SOC DFPT electron–phonon coupling with its ground state, Boltzmann resistivity and Eliashberg equations (12 atoms, 216 k-points, 8-point q-mesh, 4,096-point fine k- and q-mesh): 4.0 h on 60 vCPUs (Intel Xeon).", "Together these used 238 vCPU-hours."]}}